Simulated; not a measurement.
{"formula": "NaBaScBr6", "space_group": "P-31c", "property": "spin–orbit splittings at the band edges", "method": {"name": "r²SCAN with spin–orbit coupling", "program": "dft", "known_error": "In our tests on 11 semiconductors with no atom heavier than tellurium, r²SCAN's split-off energies were typically 5% under the measured ones (in Carrier and Wei, arXiv:cond-mat/0403409), while its gaps are usually too narrow, and its spin splittings have had only one test against measurement (Sakano et al., arXiv:1205.3005)."}, "notes": ["The bands, and so the gap, were made self-consistent with spin–orbit coupling, with no atom moved.", "The crystal has an inversion, which with time reversal keeps every level twofold, so no band's spins are split.", "The remaining notes are on the crystal's structure and ground state.", "The gap of a halide in r²SCAN+rVV10 is typically 25 to 35% too narrow, by our tests."], "structure": {"cell": {"a": 7.239, "c": 13.366}, "sites": [["Na", "2c", "1/3", "2/3", 0.25], ["Ba", "2b", 0, 0, 0], ["Sc", "2d", "2/3", "1/3", 0.25], ["Br", "12i", 0.0256, 0.3793, 0.6343]], "relaxed_in": "r²SCAN+rVV10", "starting_structure": "a calculated one from the Alexandria database"}, "values": {"r²SCAN_gap_without_the_coupling_eV": 3.71, "r²SCAN_gap_with_the_coupling_eV": 3.62, "valence_top_at": "Γ", "conduction_bottom_at": "M", "valence_spin_splitting_meV": 0, "valence_spin_splitting_coefficient_α_eV_Å": 0, "conduction_spin_splitting_meV": 0, "conduction_spin_splitting_coefficient_α_eV_Å": 0}, "ground_state": {"method": "r²SCAN+rVV10", "program": "dft", "energy_above_hull_meV_per_atom": 55, "magnetic_order": "none"}, "notes_on_the_results": {"notes": ["Without the coupling, neither edge is a threefold level that lies clear of the other bands, so no split-off energy is given."]}, "run_times": {"this_property": ["r²SCAN single point, 2 runs (18 atoms): 11 s (32 k-points) and 51 s (75 k-points) on 4 vCPUs (Intel Xeon).", "r²SCAN single point with band energies, 2 runs (18 atoms, 32 k-points): 8 s (bands at 22 k-points) and 13 s (bands at 29 k-points) on 16 vCPUs (Intel Xeon).", "r²SCAN+SOC single point with band energies (18 atoms, 32 k-points, with a search for the band edges over many further k-points): 45 s on 16 vCPUs (Intel Xeon).", "Together these used 22 vCPU-minutes."]}}